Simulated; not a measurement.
{"step": "Zn(C2H5)F* → Zn(C2H5)* + F*", "face": "Ir(111)", "about": "Part of a network of reactions for the thermal atomic layer deposition of Ir on itself. The slab was cut from the crystal at rev-vdW-DF2's lattice (a = 3.859 Å), and is 11.1 Å thick, with its lowest 67% of atoms held. In rev-vdW-DF2's tests of this slab with Cl, CO and an adatom, a finer k-mesh than the energies' moved an energy of adsorption by up to 0.02 eV (1.0%), a wider cell (where the site was the same) by 0.05 eV (2.3%), and more held layers by 0.06 eV (2.9%), where the percentages are of those energies' mean size.", "method": "Plane-wave PAW DFT in our DFT code. rev-vdW-DF2 made the structures and vibrations, from starts that learned potentials proposed, and r²SCAN+rVV10, optB88-vdW and RPBE are single points on those structures. optB88-vdW is close kin to rev-vdW-DF2, so their agreement shows little, and RPBE has no dispersion, so it binds large fragments too weakly. A star marks what is adsorbed. Each fragment is alone in its cell on a clean face, where a film that grows is crowded and rough. Energies are electronic, with no zero-point energy unless they say so. The slab is Ir96, with its lowest 64 atoms held, in a cell of 1.03 nm² by 30 Å, with a dipole correction. Its k-mesh is 2×2 shifted for structures and 3×3 shifted for energies, which are extrapolated from a Gaussian smearing of 0.2 eV. Each energy had a search for lower electronic states. rev-vdW-DF2's also tested for a magnet, and the other methods have spin only where it found one. Wavenumbers are with the slab held still, so by the reduced mass the stretch of a bond to one of its atoms is too low, by up to about half where that atom is much the lighter. Reactants and products are each at their lowest found, and apart, from runs that aren't among those timed here. Free molecules and solids were relaxed in rev-vdW-DF2 too, in cells and meshes of their own, and each method has one cutoff for them and the slab. Atoms count as bonded within 1.22 times the sum of their covalent radii plus 0.1 Å, and hollows of different stacking aren't told apart.", "search": "The learned potential PET-MAD began 18 scans and 40 guesses with the bonds half made, and refined the lowest, which it also tried at 24 other places. Another learned potential climbed from 32 copies of the lowest tops. DFT tried 3 of the lowest paths, and a lower one may exist. Moves between sites and conformers are taken to be faster than the step. One calculator jumped between all these structures, which is the likely cause of any warning on its trajectory's energy.", "known_errors": ["Against 15 barriers of small molecules on Ru, Rh, Ir and NiAl, derived from measurements (three are those of functionals that match molecular beams, one of them RPBE), the mean absolute error was 0.41 eV (46% of the mean size) in rev-vdW-DF2, 0.50 (55%) in r²SCAN+rVV10, 0.35 (39%) in optB88-vdW and 0.16 (18%) in RPBE. On average rev-vdW-DF2 put the 7 from the gas 0.56 eV (77%) too low, the 5 splittings on the surface 0.29 eV (31%) too low and the 3 recombinations 0.28 eV (22%) too high. In rev-vdW-DF2, 29 differences between them of over 0.2 eV (0.87 on average) were 58% off, and 86% had the right sign. So rev-vdW-DF2 missed our pass mark (0.2 eV and 25%, with differences under 50% off and 85% right in sign). RPBE met it. Trends between faces are barely tested. No measured case had a halogen, a precursor or a large ligand, or was on Mo or a silicide.", "In all 26 whole reactions that were checked against tabulated enthalpies (of metal halides, carbonyls and RuO₄), all four methods put the way from the gaseous precursor to the film too far uphill, by a mean 1.6 to 1.9 eV a molecule (47% to 57% of the mean size). Their spread doesn't show this error, and how it's shared among the steps is unknown.", "A random 162 steps were searched again on PET-MAD alone, about three times as hard and from another seed. In rev-vdW-DF2 its top was over 0.1 eV lower (about 14% of a typical barrier) in 24, and that much higher in 11. Only 10 of the lower ones were converged saddles that lead to the products, and those were at most 0.5 eV lower.", "As a test of the program alone, VASP made r²SCAN+rVV10 single points on the same structures for 1099 steps of smaller fragments without spin. Its barriers differed from our DFT code's by a mean 0.004 eV (0.6% of their mean size), and by at most 0.03."], "outcome": "In DFT a rough band between a minimum of the reactants and one of the products showed no saddle above both, so the top is the highest minimum on it.", "top_above_the_reactants_eV": {"rev-vdW-DF2": 0.12, "r²SCAN+rVV10": 0.21, "optB88-vdW": 0.14, "RPBE": -0.01, "range": "0.22 eV, 183% of their mean size (0.09 eV without RPBE)"}, "top_above_the_free_molecule_eV": {"rev-vdW-DF2": -1.21, "r²SCAN+rVV10": -1.55, "optB88-vdW": -1.26, "RPBE": -0.41, "range": "1.14 eV, 103% of their mean size (0.34 eV without RPBE)", "signs": "agree"}, "reaction_energy_eV": {"rev-vdW-DF2": 0.19, "r²SCAN+rVV10": 0.27, "optB88-vdW": 0.21, "RPBE": 0.05, "range": "0.22 eV, 122% of their mean size (0.08 eV without RPBE)", "signs": "agree"}, "rates": {"about": "By transition-state theory, at kT/h over the highest in free energy of the top and the two sides, with no tunnelling, diffusion or count of equivalent paths. Where two fragments meet, a constant is per site, and is to be multiplied by both coverages. The adsorbate's atoms vibrate harmonically on a rigid slab, with imaginary modes and those under 50 cm⁻¹ raised to that, which understates the entropy of what is loosely bound.", "°C": [200, 300, 400], "forward": {"rev-vdW-DF2_zero_point_change_to_the_top_eV": 0.01, "rev-vdW-DF2_prefactor_over_the_top_at_300_°C_per_s": "1.9e+13", "log10_rate_constant_per_s": {"rev-vdW-DF2": [11.0, 11.5, 11.8], "r²SCAN+rVV10": [10.2, 10.8, 11.2], "optB88-vdW": [10.8, 11.3, 11.7], "RPBE": [12.5, 12.7, 12.9], "range": [2.3, 1.9, 1.7], "range_without_RPBE": [0.8, 0.7, 0.6]}}, "backward": "In every method its free energy only falls, so it's at the theory's ceiling of kT/h, about 1e13 per s.", "from_the_gas": {"about": "Of an ideal gas that is trapped at every collision, and then either leaves or takes this step, on 15 sites a nm².", "collisions_per_site_and_s_at_10_Pa": [7600.0, 6900.0, 6400.0], "log10_chance_per_collision": {"rev-vdW-DF2": [0.0, 0.0, 0.0], "r²SCAN+rVV10": [0.0, 0.0, 0.0], "optB88-vdW": [0.0, 0.0, 0.0], "RPBE": [-0.2, -0.3, -0.5], "range": [0.2, 0.3, 0.5], "range_without_RPBE": [0.0, 0.0, 0.0]}}}, "in_rev-vdW-DF2": {"apart": {"Zn(C2H5)F*": "Zn to 2 Ir; F to 1 Ir", "Zn(C2H5)*": "Zn to 3 Ir", "F*": "F to 1 Ir"}, "along_the_path": {"before": {"eV_against_the_top_on_the_structures_mesh": -0.05, "parting_Zn1–F9_Å": 2.13, "bonded": "Zn to 2 Ir; F to 1 Ir"}, "top": {"eV_against_the_top_on_the_structures_mesh": 0.0, "parting_Zn1–F9_Å": 2.95, "bonded": "Zn to 3 Ir; F to 1 Ir"}, "after": {"eV_against_the_top_on_the_structures_mesh": 0.0, "parting_Zn1–F9_Å": 2.95, "bonded": "Zn to 3 Ir; F to 1 Ir"}}, "at_the_top": {"bonds_to_the_slab_Å": {"Zn1–Ir(s)": [2.63, 2.64, 2.75], "F9–Ir(s)": [1.98]}, "own_bonds_Å": {"Zn1–C2": 1.98, "C2–H3": 1.1, "C2–H4": 1.1, "C2–C5": 1.52, "C5–H6": 1.1, "C5–H7": 1.1, "C5–H8": 1.1}, "bader_charge_e": -0.15, "bader_charges_e": {"Zn1": 0.62, "C2": -0.24, "H3": 0.01, "H4": 0.01, "C5": 0.04, "H6": -0.0, "H7": -0.01, "H8": 0.02, "F9": -0.6}, "work_function_eV": {"clean": 5.75, "with_it": 5.57}, "d_band_centre_of_the_bonded_atoms_when_clean_eV": -2.13, "largest_move_of_a_slab_atom_Å": 0.07, "wavenumbers_cm-1": "26 36 49 54 60 112 116 136 220 228 462 484 614 887 918 987 1102 1203 1360 1400 1437 1447 2915 2951 2982 3001 3024", "structure_Å": "Zn1 0.00 0.00 2.15; C2 0.11 -0.10 4.12; H3 -0.69 -0.79 4.43; H4 -0.15 0.91 4.46; C5 1.49 -0.54 4.58; H6 1.55 -0.54 5.68; H7 1.73 -1.56 4.24; H8 2.27 0.13 4.20; F9 2.55 1.47 2.05; Ir(s) 1.25 -0.90 0.00; Ir(s) -0.16 1.53 0.01; Ir(s) -1.51 -0.87 0.02; Ir(s) 2.61 1.51 0.07"}}, "notes": ["Another path has a saddle in rev-vdW-DF2, at +0.31 eV from this top.", "No barrier was sought between the gas and its adsorbed state.", "In rev-vdW-DF2, r²SCAN+rVV10, optB88-vdW, RPBE the top lies below the reactants or the products, so the barrier is only the rise to the higher of those."], "run_times": ["a search for a fragment's poses with the learned potential PET-MAD (105 atoms): 617 s on 16 vCPUs (Intel Xeon).", "a search for a step's saddles with the learned potential PET-MAD (105 atoms): 928 s on 16 vCPUs (Intel Xeon).", "rev-vdW-DF2 search for a saddle and its ends in our DFT code, with the learned potential PET-MAD choosing the steps, 2 runs (105 atoms): 1,265 to 2,534 s each on 16 vCPUs (AMD EPYC, Intel Xeon).", "rev-vdW-DF2 relaxation of a slab in our DFT code (96 atoms): 58 s on 16 vCPUs (AMD EPYC).", "rev-vdW-DF2 single point on a slab in our DFT code, with a search for lower electronic states, 3 runs (96 to 105 atoms): 37 to 537 s each on 16 vCPUs (AMD EPYC).", "r²SCAN+rVV10 single point on a slab in our DFT code, with a search for lower electronic states, 2 runs (96 to 105 atoms): 276 to 450 s each on 16 vCPUs (AMD EPYC, Intel Xeon).", "optB88-vdW single point on a slab in our DFT code, with a search for lower electronic states, 2 runs (96 to 105 atoms): 70 to 278 s each on 16 vCPUs (AMD EPYC, Intel Xeon).", "RPBE single point on a slab in our DFT code, with a search for lower electronic states, 2 runs (96 to 105 atoms): 52 to 342 s each on 16 vCPUs (AMD EPYC, Intel Xeon).", "searches for saddles and their ends with a learned potential, and not DFT (105 atoms): 35 s on one shared H100.", "rev-vdW-DF2 force constants of an adsorbate by finite differences in our DFT code, 2 runs (105 atoms): 1,653 to 2,665 s each on 16 vCPUs (Intel Xeon)."]}